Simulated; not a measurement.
{"series": "A radical breaks one of a surface atom's bonds (the surface: amorphous SiO₂ with 4.1 F per nm²; the site: 1; the bond: to *O (a back bond); the atom's end groups: F₃; the atom's bonds to the solid: 1; the atom that the radical attacks: the reacting one; the earlier steps: 2 × HF)", "what_changes": "the etchant", "about": "These values are gathered from the members' own records, and the series may have further members that aren't given here. A pair of members is compared in the methods that have both. The methods disagree on it if two put it in opposite orders, each by more than any stated margin, and it's otherwise too close to tell if one is within that margin. Signs are counted likewise. A percentage is null where the mean size is within the margin. Agreement between methods doesn't show that they're right.", "quantities": [{"quantity": "the barrier from the lowest earlier minimum on the surface to the saddle, in eV"}, {"quantity": "the largest rise on the whole way from the reactants to the products, any desorption included, in eV", "methods_and_checks": ["Plane-wave PAW DFT on slabs in the DFT code, with no zero-point terms. A learned potential proposed the structures, r²SCAN+rVV10 converged them, and any other method is a single point on those. For five abstractions of H from silanes and germane by H or Br atoms in the gas, whose measured activation energies are 0.03 to 0.22 eV, r²SCAN+rVV10 and HSE06-D3(BJ) gave no barrier, and CCSD(T) on r²SCAN+rVV10's paths was 67% too low, so all missed our mark. The highest step of one atom's removal didn't predict the measured activation energies of eight whole etches of Si and SiO₂, and missed our mark. Three of those, all by halogens or their atoms, had a stage for which no path to a stable product was found, and the other five were off by 0.8 eV on average (about 80%). RPBE has no dispersion term, so can put a state that dispersion binds, as it does a large adsorbed molecule, far too high. The methods' agreement is therefore also counted without it. A value “on a cluster” is a hybrid's on the slab, corrected to the named method on a cluster that is cut from it, and so isn't independent of that hybrid's."]}, {"quantity": "the saddle's energy from the gas, in eV"}, {"quantity": "the adsorption energy, in eV"}, {"quantity": "the reaction energy, in eV", "methods_and_checks": ["Plane-wave PAW DFT on slabs in the DFT code, with no zero-point terms. A learned potential proposed the structures, r²SCAN+rVV10 converged them, and any other method is a single point on those. For five abstractions of H from silanes and germane by H or Br atoms in the gas, whose measured activation energies are 0.03 to 0.22 eV, r²SCAN+rVV10 and HSE06-D3(BJ) gave no barrier, and CCSD(T) on r²SCAN+rVV10's paths was 67% too low, so all missed our mark. The highest step of one atom's removal didn't predict the measured activation energies of eight whole etches of Si and SiO₂, and missed our mark. Three of those, all by halogens or their atoms, had a stage for which no path to a stable product was found, and the other five were off by 0.8 eV on average (about 80%). RPBE has no dispersion term, so can put a state that dispersion binds, as it does a large adsorbed molecule, far too high. The methods' agreement is therefore also counted without it. A value “on a cluster” is a hybrid's on the slab, corrected to the named method on a cluster that is cut from it, and so isn't independent of that hybrid's."], "agreement": {"margin": 0.03, "all methods but CCSD(T) on a cluster and RPBE and ωB97M-V on a cluster": {"on_each_pair's_order": {"agree": 6, "disagree": 0}}, "all methods": {"on_each_pair's_order": {"agree": 6, "disagree": 0}}, "HSE06-D3(BJ) against r²SCAN+rVV10": {"on_each_pair's_order": {"agree": 6, "disagree": 0}, "mean_difference": 0.0675, "mean_absolute_difference_as_percent_of_the_mean_size": 3.8}, "rev-vdW-DF2 against r²SCAN+rVV10": {"on_each_pair's_order": {"agree": 6, "disagree": 0}, "mean_difference": -0.238, "mean_absolute_difference_as_percent_of_the_mean_size": 13.5}, "CCSD(T) on a cluster against r²SCAN+rVV10": {"on_each_pair's_order": {"agree": 6, "disagree": 0}, "mean_difference": 0.207, "mean_absolute_difference_as_percent_of_the_mean_size": 11.8}, "RPBE against r²SCAN+rVV10": {"on_each_pair's_order": {"agree": 6, "disagree": 0}, "mean_difference": -0.905, "mean_absolute_difference_as_percent_of_the_mean_size": 51.4}, "ωB97M-V on a cluster against r²SCAN+rVV10": {"on_each_pair's_order": {"agree": 3, "disagree": 0}, "mean_difference": 0.09, "mean_absolute_difference_as_percent_of_the_mean_size": 8.1}}}]}